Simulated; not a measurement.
{"formula": "Na3PaNb2N6", "space_group": "C2/m", "property": "band gap", "method": {"name": "HSE06, without phonons or spin–orbit coupling, but for the values that name the coupling", "program": "dft", "known_error": "In our three tests on gaps that end in an empty f level, HSE06 without spin–orbit coupling lay 0 to 1.1 eV above the measured optical gap."}, "notes": ["HSE06's band edges were sought on its k-mesh, at points where the ground state's bands lie at or near their edges, and where its own levels pointed to a narrower gap. So a place that symmetry doesn't fix is usually taken from those bands, and is only rough.", "The change that spin–orbit coupling makes to the gap is from HSE06 made self-consistent with it.", "Coordinates of k are in the reciprocal axes of the conventional cell.", "The remaining notes are on the crystal's structure and ground state.", "Few compounds of Pa have been made, so a missing competing phase is likelier than usual."], "values": {"band_gap_eV": 2.25, "gap_type": "indirect", "valence_top_at": "near k = (0, 0.2, 0)", "conduction_bottom_at": "zone-boundary point k = (0, 0, 0.5)", "least_direct_gap_eV": 2.4, "least_direct_gap_at": "Γ", "band_gap_with_spin_orbit_eV": 2.25, "least_direct_gap_with_spin_orbit_eV": 2.38}, "structure": {"cell": {"a": 14.714, "b": 3.254, "c": 6.827, "beta": 106.24}, "sites": [["Na", "2a", 0, 0, 0], ["Na", "4i", 0.3271, 0, 0.6652], ["Pa", "2c", 0, 0, 0.5], ["Nb", "4i", 0.3312, 0, 0.1518], ["N", "4i", 0.1576, 0, 0.6308], ["N", "4i", 0.1809, 0, 0.0542], ["N", "4i", 0.4783, 0, 0.259]], "relaxed_in": "r²SCAN", "starting_structure": "a calculated one from the Alexandria database"}, "ground_state": {"method": "r²SCAN", "program": "dft", "energy_above_hull_meV_per_atom": 49, "band_gap_eV": 1.51, "band_gap_with_spin_orbit_eV": 1.48, "magnetic_order": "none"}, "run_times": {"this_property": ["HSE06 single point with band energies, 2 runs (12 atoms): 33 s (30 k-points, bands at 2 k-points) and 82 s (80 k-points, bands at 7 k-points) on 16 vCPUs (Intel Xeon).", "HSE06+SOC single point with band energies (12 atoms, 30 k-points, bands at 2 k-points): 2.0 min on 16 vCPUs (Intel Xeon).", "Together these used 63 vCPU-minutes."]}}